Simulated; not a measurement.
{"formula": "Sc8MgIr2", "space_group": "C2/m", "property": "magnetic ground state among collinear orders", "method": {"name": "r²SCAN", "program": "dft", "known_error": "On metals with no moment on V to Ni or in an f shell in our tests, it told rightly whether a magnet has a net moment or is an antiferromagnet in 4 of 7, gave moments to 7 of 18 that have no magnetic order, and made weak magnets' moments several times too large. Its competing phases and elements may have used any of our builds. Put on one zero, their energies agreed within 0.13 meV per atom in nine of ten, but about one magnetic run in fifty ended in another state."}, "notes": ["The moments are spins alone, and a site's is that within a sphere whose radius is about 0.4 of its atom's shortest bond.", "A label such as Sc1 counts that element's sites, in the structure's order.", "The values with spin–orbit coupling rest on a further run, with no atom moved and the spins started along c. All the others leave it out."], "caution": "Some of these results are doubtful; see the notes after them.", "structure": {"cell": {"a": 16.592, "b": 4.579, "c": 6.811, "beta": 109.77}, "sites": [["Sc", "4i", 0.0992, 0, 0.4846], ["Sc", "4i", 0.1775, 0, 0.9547], ["Sc", "4i", 0.3019, 0, 0.6903], ["Sc", "4i", 0.4617, 0, 0.2448], ["Mg", "2a", 0, 0, 0], ["Ir", "4i", 0.3111, 0, 0.3061]], "relaxed_in": "r²SCAN", "starting_structure": "a calculated one from the Alexandria database"}, "values": {"magnetic_order": "antiferromagnetic", "kind_of_order_is_decided_in_this_method": true, "net_moment_μB_per_formula_unit": 0.0, "site_moments_μB": {"Sc1": [0.15, -0.15], "Sc2": [0.03, -0.03], "Sc4": [0.2, -0.2]}, "with_spin_orbit": {"sizes_of_spin_moments_μB": {"Sc": {"from": 0.01, "to": 0.2}}}, "without_it_on_the_same_k_points": {"sizes_of_spin_moments_μB": {"Sc": {"from": 0.02, "to": 0.2}}}, "list_of_orders": [{"order": "the ground state's order (spins opposed in all of the Sc4–Sc4 pairs at 3.95 Å, none at 4.58 Å, all of the Sc1–Sc1 pairs at 5.44 Å and none of the Sc4–Sc4 pairs at 7.06 Å)", "energy_meV_per_magnetic_atom": -4.5}, {"order": "spins opposed in all of the Sc4–Sc4 pairs at 3.95 Å, none at 4.58 Å, none of the Sc1–Sc1 pairs at 5.44 Å and all of the Sc4–Sc4 pairs at 7.06 Å (0.2 μB on only half of the Sc)", "energy_meV_per_magnetic_atom": -1.1}, {"order": "spins opposed in none of the Sc4–Sc4 pairs at 3.95 Å, none at 4.58 Å and all at 7.06 Å (0.2 μB on only half of the Sc)", "energy_meV_per_magnetic_atom": -0.1}, {"order": "parallel spins (0.2 μB on only half of the Sc)", "energy_meV_per_magnetic_atom": 0}]}, "ground_state": {"method": "r²SCAN", "program": "dft", "energy_above_hull_meV_per_atom": 76}, "notes_on_the_results": {"notes": ["By their coarse meshes of k-points, the list's energies can be several meV off.", "Spins are parallel out to 3.37 Å, and opposed in all of the Sc4–Sc4 pairs at 3.95 Å and in none of the Sc1–Sc1 pairs at 4.58 Å. DFT often gives a metal weak moments that the real one lacks, so this one's may not be real.", "This is the lowest state found from 13 collinear starts. The list's distances and energies, per magnetic atom, are from rougher runs with fewer k-points, on the structure relaxed from parallel spins. With the full k-points, and relaxed only where that promised a gain, this state lies 4.7 meV per magnetic atom below parallel spins. Relaxing this order promised next to no gain, so its structure is the one to which the parallel start relaxed. The list leaves out further states, from +2.7 up. The atoms that count as magnetic here are half of the Sc."]}}